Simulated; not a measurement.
{"formula": "HgZnSe2", "space_group": "P-4m2", "property": "large polarons", "method": {"name": "r²SCAN+rVV10, by Fröhlich's model and Feynman's solution of it, from the band masses, the Born charges and the vibrations at Γ, with the response to a field in r²SCAN", "program": "dft", "known_error": "In our tests on six simple semiconductors and halides, the electrons' coupling lay within 20% of the value that follows from measurements in five (listed by Devreese, arXiv:cond-mat/0004497) and was half of it in CuCl (whose measured phonon we took from memory), and holes, edges of d or f bands and compounds of Pb, Bi or Po weren't tested."}, "notes": ["Spin–orbit coupling is left out. Where an edge is made of the levels of Hg or Se, other than s levels, it can change that carrier's mass severalfold, and the other values change with the mass.", "Masses are in electron masses, at the polar phonons' energy from each band edge, and α is the Fröhlich coupling. The model leaves out short-range forces, which can trap a carrier whatever its α."], "caution": "Some of these results are doubtful; see the notes after them.", "values": {"electron_frohlich_coupling": null, "electron_polaron_binding_meV": null, "electron_polaron_mass_m_e": null, "hole_frohlich_coupling": null, "hole_polaron_binding_meV": null, "hole_polaron_mass_m_e": null, "mean_longitudinal_polar_phonon_meV": null}, "structure": {"cell": {"a": 4.135, "c": 5.965}, "sites": [["Hg", "1a", 0, 0, 0], ["Zn", "1c", 0.5, 0.5, 0.5], ["Se", "2g", 0, 0.5, 0.2772]], "relaxed_in": "r²SCAN+rVV10", "starting_structure": "a calculated one from the Open Quantum Materials Database"}, "ground_state": {"method": "r²SCAN+rVV10", "program": "dft", "energy_above_hull_meV_per_atom": 27, "magnetic_order": "none"}, "notes_on_the_results": {"notes": ["A polar vibration is so soft that the coupling depends on small errors in the forces. The lowest polar one lies at 29 cm⁻¹, and its kinetic energy is 38% Hg, 32% Zn and 31% Se. Adding (2.5 meV)² to the square of each vibration's energy changes the coupling by more than our limit of 8%.", "ε∞ is 9.16 and ε₀ is 17.4, and 1/ε∞ − 1/ε₀, as a mean over directions, is 0.0512. The longitudinal polar modes that screen most lie between 4 and 28 meV. One mean stands for them only roughly. Of all this, only ε∞ counts as a value.", "Electrons, at Γ: the conductivity mass is 0.043, and α uses ⟨√m⟩² = 0.043. Summed over the polar modes, α is 0.35, and with a mean phonon of 15 meV the length √(ħ/2mω) is 77.5 Å. The polaron is bound by 5.1 meV, and its mass is 0.045. None of these numbers for the electrons counts as a value, since they rest on that soft vibration.", "Holes, at Γ: the conductivity mass is 0.48, and α uses ⟨√m⟩² = 0.36, over 2 bands. Summed over the polar modes, α is 1.03, and with a mean phonon of 15 meV the length √(ħ/2mω) is 26.8 Å. The polaron is bound by 15.1 meV, and its mass is 0.59. With the band's anisotropy, the coupling is taken to add to the polaron's mass as α = 1.19 would in a round band. By direction and band, the masses run from about 0.036 to 2.1 or more, so one mass stands for them only roughly. None of these numbers for the holes counts as a value, since they rest on that soft vibration.", "With so narrow a calculated gap, ε∞ and a light band's mass can be far off, and the polarons' values with them.", "The remaining notes are on the crystal's structure and ground state.", "Another structure of this formula, one from Alexandria in space group I-42d, lies 11 meV per atom below the crystal.", "In r²SCAN+rVV10, a gap as narrow as this crystal's is often half the real one, or less."]}, "run_times": {"this_property": ["r²SCAN+rVV10 finite-difference Γ-point phonons with their ground state, 2 runs (4 atoms): 26 s (392 k-points) and 57 s (1,372 k-points) on 16 vCPUs (AMD EPYC).", "r²SCAN DFPT permittivity and Born charges with their ground state (4 atoms, 392 k-points, further k-points of its own for the field's response): 52 s on 4 vCPUs (AMD EPYC).", "r²SCAN+rVV10 single point with band energies (4 atoms, 216 k-points, bands at 49 k-points): 15 s on 4 vCPUs (Intel Xeon).", "Together these used 27 vCPU-minutes."]}}